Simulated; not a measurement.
{"formula": "Rb2LiDyBr6", "space_group": "Fm-3m", "property": "Bader charges", "method": {"name": "r²SCAN+rVV10, with Bader's analysis of the density", "program": "our DFT code", "known_error": "In our tests on ten compounds of lanthanides with 4f in the core, our DFT code's charge on the lanthanide was 0.03 to 0.08 e higher than VASP's, and no other element's differed by more."}, "notes": ["A Bader charge is not an oxidation state: in a salt it's usually smaller, and in an alloy it also counts how the atoms share the space.", "Our own script averages the atoms' charges, and gives any maximum of the density on a bond between two like atoms of a non-metal or metalloid to those atoms.", "The remaining notes are on the crystal's structure and ground state.", "Dy is calculated as trivalent, with its 4f electrons held in the core, so their moment and levels are left out. Its PAW file is pslibrary's, regenerated with an added f projector that was set by agreement with VASP.", "The gap in r²SCAN+rVV10 is usually too narrow, but the 4f levels that are left out, above all Pr's and Tb's, can really lie inside a wide gap, and make the real one narrower still."], "structure": {"cell": {"a": 10.848}, "sites": [["Rb", "8c", 0.25, 0.25, 0.25], ["Li", "4a", 0, 0, 0], ["Dy", "4b", 0.5, 0.5, 0.5], ["Br", "24e", 0.246, 0, 0]], "relaxed_in": "r²SCAN+rVV10", "starting_structure": "a measured one from the Crystallography Open Database"}, "values": {"mean_charges_e": {"Rb": 0.88, "Li": 0.91, "Dy": 2.01, "Br": -0.78}, "mean_basin_volumes_Å3": {"Rb": 30.8, "Li": 3.7, "Dy": 15.4, "Br": 39.7}}, "ground_state": {"method": "r²SCAN+rVV10", "program": "our DFT code", "energy_above_hull_meV_per_atom": 11, "magnetic_order_without_4f_moments": "none"}, "notes_on_the_results": {"notes": ["The remaining notes are on the crystal's structure and ground state.", "The crystal's relaxation began in space group I4/mmm with 10 atoms in the primitive cell, and ended within 0.03 Å of the higher symmetry of space group Fm-3m."]}, "run_times": {"this_property": ["Our DFT code, r²SCAN+rVV10 single point with Bader charges (10 atoms, 5×5×5 k-mesh): 15 s on 4 vCPUs (AMD EPYC)."]}}